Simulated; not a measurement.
{"formula": "NbPd2Pt", "space_group": "I4/mmm", "property": "plasma frequency and Fermi velocity", "method": {"name": "r²SCAN", "program": "The DFT code and BoltzTraP2 26.3.1", "known_error": "In our tests on 28 metals, its plasma frequencies missed the measured ones by 13% in the median and were mostly too high, most of all in the magnets Fe and FeSn, at 1.7 and 2.6 times the measured."}, "notes": ["BoltzTraP2 interpolated the bands from 301 irreducible k-points. The sums over the Fermi surface are at 300 K, without spin–orbit coupling. The plasma frequency is Drude's, unscreened. All electrons are taken to have one mean free path λ, which isn't calculated. Correlations that make electrons heavier are left out."], "values": {"plasma_frequency_eV": 4.83, "rms_fermi_velocity_1e5_m_per_s": 5.26, "resistivity_times_mean_free_path_1e-16_ohm_m2": 12.0, "lowest_plasma_frequency_eV": 3.84, "highest_plasma_frequency_eV": 5.25, "resistivity_times_mean_free_path_along_best_axis_1e-16_ohm_m2": 10.1, "resistivity_times_mean_free_path_along_worst_axis_1e-16_ohm_m2": 19.0}, "structure": {"cell": {"a": 3.89, "c": 8.147}, "sites": [["Nb", "2a", 0, 0, 0], ["Pd", "4d", 0, 0.5, 0.25], ["Pt", "2b", 0, 0, 0.5]], "relaxed_in": "r²SCAN", "starting_structure": "a calculated one from the Alexandria database"}, "ground_state": {"method": "r²SCAN", "program": "dft", "energy_above_hull_meV_per_atom": 18, "magnetic_order": "none"}, "notes_on_the_results": {"notes": ["The plasma frequency is 5.25 eV in the ab plane and 3.84 along c, with a root mean square of 4.83. On their own k-mesh, these sums have 0.50 states per eV and atom at the Fermi level.", "The resistivity times λ is 10.1 × 10⁻¹⁶ Ω m² in the ab plane and 19.0 along c, with a harmonic mean of 12.0.", "The remaining notes are on the crystal's structure and ground state.", "Another structure of this formula, one from OQMD in space group Pmmn, lies 12 meV per atom below the crystal."]}, "run_times": {"this_property": ["r²SCAN single point with band energies, 3 runs (4 atoms, 800 k-points): from 13 s (bands at 114 k-points) to 22 s (bands at 320 k-points) on 4 vCPUs (Intel Xeon), summing to 54 s.", "BoltzTraP2, band interpolation and Boltzmann transport, 2 runs (4 atoms, 4 bands): 7 s (114 irreducible k-points) and 7 s (301 irreducible k-points) on 4 vCPUs (AMD EPYC).", "Together these used 4.5 vCPU-minutes."]}}